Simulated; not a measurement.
{"formula": "Rb4AgPu3S8", "space_group": "R-3m", "property": "band gap", "method": {"name": "HSE06, without phonons or spin–orbit coupling", "program": "dft"}, "notes": ["HSE06 exaggerates a metal's splitting of the spins, and can make a half-metal of one that really has no such gap, or no moments.", "The calculation keeps the crystal's symmetry, so it could miss a gap that needs orbitals or charges to order, or atoms to pair.", "The remaining notes are on the crystal's structure and ground state.", "A partly filled 5f shell has several states in r²SCAN, and a calculation can end in one that is up to 0.1 eV per atom above the lowest, with another gap and another ranking of the magnetic orders.", "r²SCAN puts the filled 5f levels of plutonium too high and the empty ones too low, which can close a gap, and then makes its magnetic order unreliable.", "r²SCAN+rVV10 can give a metal moments that are too large, or that the real one lacks, and can choose the wrong order."], "caution": "Some of these results are doubtful; see the notes after them.", "values": {"band_gap_eV": 0.0, "gap_of_one_spin_eV": 3.23}, "structure": {"cell": {"a": 8.159, "c": 22.696}, "sites": [["Rb", "3a", 0, 0, 0], ["Rb", "9e", 0.5, 0, 0], ["Ag", "3b", 0, 0, 0.5], ["Pu", "9d", 0.5, 0, 0.5], ["S", "6c", 0, 0, 0.2312], ["S", "18h", 0.1594, 0.8406, 0.1023]], "relaxed_in": "r²SCAN+rVV10", "starting_structure": "a calculated one from the Alexandria database"}, "ground_state": {"method": "r²SCAN+rVV10", "program": "dft", "energy_above_hull_meV_per_atom": 43, "band_gap_eV": 0.0, "band_gap_with_spin_orbit_eV": 0.0, "magnetic_order": "ferromagnetic", "kind_of_order_is_decided_in_this_method": false}, "notes_on_the_results": {"notes": ["The bands touch, cross or nearly do, so any gap is under 0.05 eV.", "The band edges aren't followed once the gap has closed, so how far the bands overlap or have crossed is unknown.", "It is a half-metal in HSE06: the minority spin has a gap of 3.23 eV, with the Fermi level about 0.6 eV above the gap's lower edge.", "In r²SCAN+rVV10 it is a half-metal too.", "The remaining notes are on the crystal's structure and ground state.", "The ground state's moments on plutonium are the spins alone, without the orbital moments that spin–orbit coupling brings. The real moments on plutonium, and their order, may be quite different, or they may vanish.", "The magnetic order is undecided, since the lowest states are too close to rank with confidence.", "Spin–orbit coupling takes the ground state's density of states at the Fermi level from 0.76 to 1.17 per eV per atom. So large a change may come from a sharp peak, and is then unreliable."], "on_the_method": {"known_error": "In our tests HSE06 and r²SCAN disagreed on which magnets are half-metals, as on Co₂MnSi and Co₂FeSi, and we have no test of one spin's gap against measurement."}}, "run_times": {"this_property": ["HSE06 single point with band energies (16 atoms, 50 k-points, bands at 5 k-points, spin-polarised): 38 min on 16 vCPUs (Intel Xeon).", "HSE06 single point with band energies (16 atoms, 50 k-points, bands at 5 k-points, spin-polarised): 15 min on 32 vCPUs (Intel Xeon).", "PBEsol+U single point, 3 runs (16 atoms, 9 k-points, spin-polarised): 22 to 79 s each on 4 vCPUs (Intel Xeon), summing to 2.1 min.", "PBEsol+U search for the lowest filling of the orbitals (16 atoms, 9 k-points, spin-polarised, light settings): 43 s on 4 vCPUs (Intel Xeon).", "HSE06 single point with band energies, with its SCF unconverged, 4 runs (16 atoms, 50 k-points, bands at 5 k-points, spin-polarised): 4.0 to 6.4 min each on 32 vCPUs (Intel Xeon), summing to 21 min.", "Together these used 30 vCPU-hours."]}}